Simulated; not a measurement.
{"formula": "Zn5SeS4", "space_group": "I-4m2", "property": "point defect", "of": {"defect": "Li on Zn's site", "site": ["Zn", "4e", 0, 0, 0.4022]}, "method": {"name": "r²SCAN supercell at one k-point, searched from several starting structures in PBEsol, corrected for its size, and set against HSE06's band edges", "program": "VASP 6.6.1, with our DFT code for the band edges and the permittivity, and pydefect 0.10.1 for the correction", "known_error": "Twenty-four acceptors' levels were 0.26 eV from measured ones on average, and mostly too deep; formation energies were 0.5 eV off for Schottky and Frenkel pairs, nearly all in halides, and a like calculation of neutral oxygen vacancies was 0.8 eV off."}, "notes": ["Charges from +1 to −1 were calculated, in a supercell of 90 atoms whose images lie 11.6 Å apart. There, at one mean-value k-point, away from Γ, VASP relaxed twelve defect structures with PBEsol, and then, with r²SCAN, the best at each charge that the defect held. A relaxation stops, often at its first step in the second functional, once it is predicted to gain under 4 meV more in the first or 8 meV in the second, and that gain is counted. One that runs out of steps may have up to 50 meV left. The size correction (after Kumagai and Oba) uses a static permittivity of 8.7. Of three sites it is on the one that is lowest at a charge of −1, by 0.00 and 0.05 eV in PBEsol. Its other charges were started only there, and on another site its levels may differ.", "The remaining notes are on the crystal's structure and ground state.", "The gap in r²SCAN is typically 20 to 30% too narrow, by our tests."], "caution": "Some of these results are doubtful; see the notes after them.", "values": {"host_band_gap_eV": 3.05, "stable_charges": [0, -1], "transition_levels": [{"charges": "0/-1", "above_valence_band_eV": 0.12, "below_conduction_band_eV": 2.93, "kind": "shallow acceptor"}], "formation_energy_with_fermi_level_at_valence_band_top_eV": {"+1": 1.48, "0": 1.31, "-1": 1.43}, "formation_energy_with_fermi_level_in_mid_gap_eV": -0.09, "growth_for_these_energies": {"favours_the_defect": "most", "chemical_potentials_from_elements_at_0_K_eV": {"Li": -2.14, "Zn": -1.7}, "in_equilibrium_with": ["the phases into which the crystal would decompose, in its place", "elemental Se", "solid ZnSe from the Materials Project", "solid Li₂Se from the Materials Project"]}}, "structure": {"cell": {"a": 3.851, "c": 27.201}, "sites": [["Zn", "2a", 0, 0, 0], ["Zn", "4e", 0, 0, 0.1957], ["Zn", "4e", 0, 0, 0.4022], ["Se", "2c", 0, 0.5, 0.25], ["S", "4f", 0, 0.5, 0.0489], ["S", "4f", 0, 0.5, 0.6468]], "relaxed_in": "r²SCAN", "starting_structure": "a calculated one from the Materials Project"}, "ground_state": {"method": "r²SCAN", "program": "our DFT code", "energy_above_hull_meV_per_atom": 6, "magnetic_order": "none"}, "notes_on_the_results": {"notes": ["Aligned by the mean electrostatic potential, HSE06's valence-band top lies 0.41 eV below r²SCAN's, and its conduction-band bottom 0.20 eV above r²SCAN's, whose gap is 2.43 eV with the supercell's settings. Unless it is said below, a deep level stays put while those edges move, so its depth changes by that edge's shift.", "The level (0/−1) is shallow: no deeper state of its hole was found by a search that began in PBEsol, and a hydrogen-like model with a calculated band mass of 0.68 free-electron masses binds it by roughly 0.12 eV. No positive state was found to be stable in the gap (though the crossing (+1/−1) lies only 0.02 eV inside the valence band).", "At a charge of −1, it has 4 S at 2.38 Å, where Zn had 4 S at 2.34 Å.", "At a charge of +1 it or the atoms near it can rearrange, but the best such structure that was found misses being stable by 0.16 eV where it comes nearest: it has 4 S at 2.27 to 2.40 Å, where Zn had 4 S at 2.34 Å, and lies 0.5 Å off the site, and 2 S atoms have moved 0.9 Å off their sites, and two S have formed a bond of 2.12 Å.", "These energies put the crystal 6 meV per atom above its competing phases of other formulas, which is within the functional's error, so it is taken as level with them, which narrows the chemical potentials' range or fixes them.", "With the Fermi level less than 1.61 eV below the conduction-band bottom its energy is below zero, so it would form until it had pushed the Fermi level back.", "Only the nearest neighbours are listed, so longer bonds may be left out. HSE06 often makes so wide a gap too narrow, by a few tenths of an eV or, in the widest, by over 2 eV, so levels may lie further from one edge or both than is given, and one just inside the true gap may be missed. The edges' error also passes into the formation energies of charged states, and of those with a shallow or localised carrier."]}, "run_times": {"this_property": ["Our DFT code, r²SCAN single point (10 atoms, 49 k-points): 9 s on 4 vCPUs (AMD EPYC).", "Our DFT code, HSE06 single point (10 atoms, 49 k-points): 41 s on 16 vCPUs (AMD EPYC).", "Our DFT code, r²SCAN single point with band energies (10 atoms, 144 k-points, bands at 4 k-points): 14 s on 4 vCPUs (AMD EPYC).", "Our DFT code, r²SCAN DFPT Γ-point phonons, permittivity and Born charges with their ground state (10 atoms, 81 k-points, further k-points of its own for the field's response): 33 s on 16 vCPUs (AMD EPYC).", "pydefect, finite-size charge corrections, 12 runs: 2 to 4 s each on 4 vCPUs (AMD EPYC), summing to 30 s.", "Its runs, timed or not, include those on the perfect crystal, and any on an element, but not those behind its hull of competing phases."]}}